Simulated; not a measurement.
{"formula": "Y2InN", "space_group": "R-3m", "property": "orbital make-up of the electronic states", "method": {"name": "r²SCAN, with Löwdin's projections of the states", "program": "our DFT code", "known_error": "In our tests on 61 crystals, our DFT code and VASP agreed within 0.05 eV on a centre and 1 point on a share nine times in ten, but another choice of orbitals often changes a share by 10 to 60% of itself, and typically moves a centre by 0.1 eV, or by 0.3 for an early metal's d and 0.7 for a metal's p."}, "notes": ["Our DFT code projects the states on free atoms' orbitals, made orthogonal by Löwdin's method, and our own script averages over energy, so counts and shares are approximate.", "A shell's centre is the mean energy of the middle 80% of its filled states, over all its element's atoms, and its marks are the means around their 10% and 90% points. Its count includes its share of the bonds, so a formally empty shell has one too.", "What a shell has below the lowest energy that is counted, as in the 2s bands of N, O and F, is left out, so its count can be short.", "Energies are from the Fermi level, and states are counted down to −12 eV, or −17 for In 5s. A shell may have gaps between its marks, so its centre is a mean and needn't be a level. Weight in a distant band can pull a mark far out, and the centre too.", "Densities of states are of both spins, and are converged to about 5%, except beside narrow peaks and in dips. Those at the Fermi level are averaged over about 0.1 eV, so beside a steep edge they take in its tail.", "The rest of the states lies in shells that aren't named, such as most elements' outer s, or in no orbital, as between the atoms. Most metals' empty p shells aren't projected on, so their neighbours' counts and shares take in part of that weight.", "The d shell of Y is wide enough to take in part of the neighbours' states, so its weight in the filled states and at the Fermi level can be too high.", "These states are calculated without spin–orbit coupling, which would split In 5p."], "values": {"filled_shells": {"Y 4d": {"electrons_per_atom": 1.7, "centre_eV": -2.32, "lower_mark_eV": -4.5, "upper_mark_eV": -0.2}, "In 5s": {"electrons_per_atom": 1.2, "centre_eV": -5.04, "lower_mark_eV": -7.1, "upper_mark_eV": -2.5}, "In 5p": {"electrons_per_atom": 2.2, "centre_eV": -1.69, "lower_mark_eV": -5.4, "upper_mark_eV": -0.4}, "N 2p": {"electrons_per_atom": 4.1, "centre_eV": -3.63, "lower_mark_eV": -4.4, "upper_mark_eV": -3.1}}, "states_at_the_fermi_level_per_eV_per_atom": 0.51, "mean_states_per_eV_per_atom_in_ranges_from_the_fermi_level": {"−1.5 to 0 eV": 0.55, "−0.3 to 0 eV": 0.55, "0 to 0.3 eV": 0.46, "0 to 1.5 eV": 0.36}, "shares_at_the_fermi_level_percent": {"Y 4d": 74, "In 5p": 19, "N 2p": 2, "In 5s": 2, "the rest": 4}, "states_at_the_fermi_level_per_eV_per_atom_of_its_element": {"Y 4d": 0.76, "In 5s": 0.034, "In 5p": 0.39, "N 2p": 0.051}}, "structure": {"cell": {"a": 3.534, "c": 23.455}, "sites": [["Y", "6c", 0, 0, 0.2235], ["In", "3a", 0, 0, 0], ["N", "3b", 0, 0, 0.5]], "relaxed_in": "r²SCAN", "starting_structure": "a calculated one from the Alexandria database"}, "ground_state": {"method": "r²SCAN", "program": "our DFT code", "energy_above_hull_meV_per_atom": 97, "magnetic_order": "none"}, "notes_on_the_results": {"notes": ["Within 1.5 eV of the Fermi level the density of states, per eV and atom and averaged over about 0.1 eV, is highest (0.85) at −0.60 eV. It stays above half of that from −0.83 to +0.23 eV. Within 1.5 eV of the Fermi level it is lowest (0.23) at +0.80 eV."]}, "run_times": {"this_property": ["Our DFT code, r²SCAN single point with density of states (4 atoms, 12×12×12 k-mesh, 22×22×22 k-mesh for the density of states): 17 s on 16 vCPUs (AMD EPYC)."]}}